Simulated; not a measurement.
{"formula": "Rb3KIn2Br6", "space_group": "C2/m", "property": "relaxed structure and formation energy", "method": {"name": "r²SCAN+rVV10", "program": "dft"}, "notes": ["A learned potential took the relaxation's first steps, and DFT finished it. No distortion of lower symmetry was looked for, except any that an order of spins or orbitals brings, so the crystal may be unstable against one.", "The hull is built from a list of measured and predicted phases of these elements, in the same method. Most of those were relaxed by a learned potential and then loosely by DFT, which in a few left the potential's cell as it was.", "A label such as Rb1 counts that element's sites, in the structure's order.", "The formation energy is relative to bcc Rb, bcc K, fcc In and solid Br₂.", "Our list of phases has no other structure of this formula, so none was compared.", "The gap of a halide in r²SCAN+rVV10 is typically 25 to 35% too narrow, by our tests."], "structure": {"cell": {"a": 20.605, "b": 4.746, "c": 9.475, "beta": 102.57}, "sites": [["Rb", "2a", 0, 0, 0], ["Rb", "4i", 0.3316, 0, 0.6706], ["K", "2c", 0, 0, 0.5], ["In", "4i", 0.3347, 0, 0.1705], ["Br", "4i", 0.1627, 0, 0.5831], ["Br", "4i", 0.1681, 0, 0.074], ["Br", "4i", 0.4981, 0, 0.2579]], "relaxed_in": "r²SCAN+rVV10", "before_relaxation": {"source": "a calculated one from the Alexandria database", "space_group": "C2/m", "cell": {"a": 21.089, "b": 4.855, "c": 9.679, "beta": 102.9}, "sites": [["Rb", "2a", 0, 0, 0], ["Rb", "4i", 0.3322, 0, 0.6697], ["K", "2c", 0, 0, 0.5], ["In", "4i", 0.3346, 0, 0.1695], ["Br", "4i", 0.1635, 0, 0.5858], ["Br", "4i", 0.1686, 0, 0.0748], ["Br", "4i", 0.4978, 0, 0.2567]]}}, "values": {"formation_energy_eV_per_atom": -1.536, "energy_above_hull_meV_per_atom": 40, "cohesive_energy_eV_per_atom": 3.0, "band_gap_eV": 3.12, "gap_is_direct": false, "least_direct_gap_eV": 3.14, "density_g_per_cm3": 3.69, "volume_Å3_per_atom": 37.69, "magnetic_order": "none", "dimensions_of_bonding": 3, "is_polar": false, "nearest_neighbours_Å": {"K–Br": 3.27, "In–Br": 3.29, "Rb–Br": 3.38}, "neighbours": {"Rb1 and Rb2": "6 Br at 3.38 to 3.43 Å [RbBr₆ octahedron]", "K": "6 Br (2 at 3.27 and 4 at 3.30 Å) [KBr₆ octahedron]", "In": "6 Br at 3.29 to 3.35 Å [InBr₆ octahedron]", "Br1": "1 K at 3.27 Å, 2 In at 3.32 Å and 3 Rb at 3.40 Å", "Br2": "3 In (2 at 3.31 and 1 at 3.35 Å) and 3 Rb (1 at 3.38 and 2 at 3.39 Å)", "Br3": "1 In at 3.29 Å, 2 K at 3.30 Å and 3 Rb (2 at 3.41 and 1 at 3.43 Å)"}, "lowest_mixture_of_other_formulas": [{"formula": "Rb3InBr6", "space_group": "Pnma", "share_of_atoms": 0.556, "formation_energy_eV_per_atom": -1.648, "structure_is_by_analogy": true}, {"formula": "KBr", "space_group": "Fm-3m", "share_of_atoms": 0.167, "formation_energy_eV_per_atom": -1.979, "structure_is_from": "the Materials Project"}, {"formula": "RbBr", "space_group": "Pm-3m", "share_of_atoms": 0.167, "formation_energy_eV_per_atom": -1.985, "structure_is_from": "the Materials Project"}, {"formula": "In", "share_of_atoms": 0.111}], "energy_above_that_mixture_meV_per_atom": 40}, "notes_on_the_results": {"notes": ["Through its 6 Br, In shares edges with 4 In. That count leaves out Rb and K.", "The RbBr in the mixture lies 3 meV per atom below its usual form, which is in space group Fm-3m (COD 9009737).", "No moments survive from a start with parallel spins.", "The band gap is indirect, from a point near k = (0.27, 0.44, 0.4) to the zone-boundary point k = (1, 0, −0.5). The least direct gap lies at the zone-boundary point k = (1, 0, −0.5). Here k is in the reciprocal axes of the conventional cell."], "on_the_method": {"known_error": "On compounds with a large volume per atom in our tests, it missed measured formation enthalpies by 0.06 eV per atom and volumes by 1.7% on average. Its competing phases and elements may have used any of our builds. Put on one zero, their energies agreed within 0.13 meV per atom in nine of ten, but about one magnetic run in fifty ended in another state."}}, "run_times": {"relaxation_and_ground_state": ["The learned potential PET-MAD, first guess at the structure, which DFT may not use (12 atoms): 13 s on 4 vCPUs (AMD EPYC).", "r²SCAN+rVV10 single point (12 atoms, 25 k-points, spin-polarised): 21 s on 4 vCPUs (Intel Xeon).", "r²SCAN+rVV10 relaxation, 2 runs (12 atoms): 12 s (96 k-points, 2 steps) and 17 s (25 k-points, 8 steps) on 16 vCPUs (Intel Xeon).", "r²SCAN+rVV10 single point with band energies, 2 runs (12 atoms, 25 k-points): 13 s (bands at 76 k-points) and 16 s (bands at 52 k-points) on 16 vCPUs (Intel Xeon).", "Together these used 18 vCPU-minutes."]}}